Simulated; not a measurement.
{"formula": "Mn3CoP2", "space_group": "Pmc2_1", "property": "magnetic ground state among collinear orders", "method": {"name": "r²SCAN", "program": "dft", "known_error": "On metals of V to Ni other than oxides and halides in our tests, it told rightly whether a magnet has a net moment or is an antiferromagnet in 82 of 96, made strong magnets' net moments 14% too large on average, and gave moments to 13 of 22 that have no magnetic order. Its competing phases and elements may have used any of our builds. Put on one zero, their energies agreed within 0.13 meV per atom in nine of ten, but about one magnetic run in fifty ended in another state."}, "notes": ["The moments are spins alone, and a site's is that within a sphere whose radius is about 0.4 of its atom's shortest bond.", "A label such as Mn1 counts that element's sites, in the structure's order.", "r²SCAN puts the magnetic metals Cr, Fe and Co too low in energy beside many of their compounds, so one that has been made can seem unstable, most of all where that element is among its competing phases.", "Plain r²SCAN's moments in the antiferromagnetic metals that we tested were about right where the measured ones are large, but 1 to 2 μB too high where those are about 2 μB or less. Plain r²SCAN also gives moments, small or large, to many metals that have no magnetic order.", "r²SCAN's large moments on Mn made several metals' volumes over 5% too large in our tests."], "caution": "Some of these results are doubtful; see the notes after them.", "structure": {"cell": {"a": 3.566, "b": 6.653, "c": 5.965}, "sites": [["Mn", "2a", 0, 0.079, 0], ["Mn", "2a", 0, 0.3131, 0.3672], ["Mn", "2b", 0.5, 0.4225, 0.0433], ["Co", "2b", 0.5, 0.1826, 0.6715], ["P", "2a", 0, 0.374, 0.7374], ["P", "2b", 0.5, 0.1236, 0.3021]], "relaxed_in": "r²SCAN", "starting_structure": "a guess, made by putting other elements into another crystal's structure, and relaxing or resizing it with learned potentials"}, "values": {"magnetic_order": "antiferromagnetic", "kind_of_order_is_decided_in_this_method": false, "net_moment_μB_per_formula_unit": 0.0, "site_moments_μB": {"Mn1": [3.43, -3.43], "Mn2": [0.49, -0.49], "Mn3": [3.48, -3.48], "Co": [0.3, -0.3]}, "list_of_orders": [{"order": "spins opposed in half of the Mn2–Mn3 pairs at 2.70 Å, half of the Mn1–Mn2 pairs at 2.78 Å and none of the Mn3–Mn3 pairs at 3.19 Å", "energy_meV_per_magnetic_atom": -1.4}, {"order": "parallel spins", "energy_meV_per_magnetic_atom": 0}, {"order": "the ground state's order (spins opposed in half of the Mn2–Mn3 pairs at 2.70 Å, none of the Mn1–Mn2 pairs at 2.78 Å and all of the Mn3–Mn3 pairs at 3.19 Å)", "energy_meV_per_magnetic_atom": 12.6}, {"order": "spins opposed in all of the Mn2–Mn3 pairs at 2.70 Å, all of the Mn1–Mn2 pairs at 2.78 Å and none of the Mn3–Mn3 pairs at 3.19 Å", "energy_meV_per_magnetic_atom": 24}]}, "ground_state": {"method": "r²SCAN", "program": "dft", "energy_above_hull_meV_per_atom": 17}, "notes_on_the_results": {"notes": ["By their coarse meshes of k-points, the list's energies can be several meV off.", "The magnetic order is undecided, since the runs disagree on how the lowest states rank. One of them has a net moment of 6.9 μB per formula unit, and the values are for another. Spins are opposed in all of the Mn1–Mn3 pairs at 2.91 Å and in all of the Mn3–Mn3 pairs at 3.16 Å.", "This is the lowest state found from 39 collinear starts. The list's distances and energies, per magnetic atom, are from rougher runs with fewer k-points, on the structure relaxed from parallel spins. With the two compared states relaxed and with the full k-points, this state lies 56 meV per magnetic atom below parallel spins. The order that is lowest in the list was relaxed too, and ended clearly higher. The list leaves out further states, from +24 up. The atoms that count as magnetic here are 2/3 of the Mn.", "This order ends lower than in the list, after a relaxation that strains the crystal by up to 3.5% and shifts atoms by up to 0.09 Å.", "The ground state's bands, in r²SCAN, touch or overlap only slightly, and that functional can close a real gap."]}}